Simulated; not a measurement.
{"formula": "Tl3La2CeS6", "space_group": "C2/m", "property": "orbital make-up of the electronic states", "method": {"name": "r²SCAN+rVV10, with Löwdin's projections of the states", "program": "our DFT code", "known_error": "In our tests on 61 crystals, our DFT code and VASP agreed within 0.05 eV on a centre and 1 point on a share nine times in ten, but another choice of orbitals often changes a share by 10 to 60% of itself, and typically moves a centre by 0.1 eV, or by 0.3 for an early metal's d and 0.7 for a metal's p."}, "notes": ["Our DFT code projects the states on free atoms' orbitals, made orthogonal by Löwdin's method, and our own script averages over energy, so counts and shares are approximate.", "A shell's centre is the mean energy of the middle 80% of its filled states, over all its element's atoms, and its marks are the means around their 10% and 90% points. Its count includes its share of the bonds, so a formally empty shell has one too.", "Energies are from the valence-band top, and states are counted down to −12 eV, or −17 for Tl 6s, Tl 6p, La 5d, Ce 5d and S 3p. A shell may have gaps between its marks, so its centre is a mean and needn't be a level. Weight in a distant band can pull a mark far out, and the centre too.", "The shares of the highest filled and the lowest empty state are means over any states that are degenerate with them. Those within 0.3 eV can differ, since a flatter band nearby can outweigh that state.", "The rest of the states lies in shells that aren't named, such as most elements' outer s, or in no orbital, as between the atoms. Most metals' empty p shells aren't projected on, so their neighbours' counts and shares take in part of that weight.", "The d shells of La and Ce are wide enough to take in part of the neighbours' states, so their weight in the filled states can be too high.", "The f shell of La is empty in the free atom, so its count is mixed in from other states, and its weight in the filled states depends much on the projection.", "These states are calculated without spin–orbit coupling, which would split Ce 4f and Tl 6p.", "The remaining notes are on the crystal's structure and ground state.", "r²SCAN leaves the 4f electron of trivalent Ce at the Fermi level, which can make an insulator a metal. A partly filled 4f shell has several states in r²SCAN, and a calculation can end in one that is up to 0.1 eV per atom above the lowest.", "r²SCAN+rVV10 can choose the wrong magnetic order, or give one to a crystal that really has none."], "caution": "The crystal's structure or ground state is in some doubt; see the notes after the results.", "values": {"filled_shells": {"Tl 6s": {"electrons_per_atom": 1.9, "centre_eV": -5.25, "lower_mark_eV": -6.5, "upper_mark_eV": -2.0}, "Tl 6p": {"electrons_per_atom": 0.9, "centre_eV": null, "lower_mark_eV": null, "upper_mark_eV": -2.7}, "La 5d": {"electrons_per_atom": 1.7, "centre_eV": null, "lower_mark_eV": null, "upper_mark_eV": -2.3}, "La 4f": {"electrons_per_atom": 0.2, "centre_eV": -2.56, "lower_mark_eV": -3.8, "upper_mark_eV": -1.8}, "Ce 5d": {"electrons_per_atom": 1.7, "centre_eV": null, "lower_mark_eV": null, "upper_mark_eV": -2.3}, "Ce 4f": {"electrons_per_atom": 1.2, "centre_eV": -0.28, "lower_mark_eV": -2.5, "upper_mark_eV": 0.0}, "S 3p": {"electrons_per_atom": 4.6, "centre_eV": -3.08, "lower_mark_eV": -4.4, "upper_mark_eV": -2.1}}, "shares_within_0.3_eV_of_the_valence_band_top_percent": {"Ce 4f": 98, "La 5d": 1}, "shares_within_0.3_eV_of_the_conduction_band_bottom_percent": {"Ce 4f": 78, "La 5d": 8, "Tl 6p": 5, "S 3p": 3, "La 4f": 2, "Ce 5d": 2, "the rest": 2}, "shares_of_the_highest_filled_state_percent": {"Ce 4f": 99}, "shares_of_the_lowest_empty_state_percent": {"Ce 4f": 75, "La 5d": 11, "Tl 6p": 7, "S 3p": 2, "La 4f": 2, "the rest": 3}, "other_spins_edge_below_the_valence_band_top_eV": 1.05, "other_spins_edge_above_the_conduction_band_bottom_eV": 0.26, "top_and_bottom_have_opposite_spins": false}, "structure": {"cell": {"a": 7.336, "b": 12.706, "c": 7.76, "beta": 108.37}, "sites": [["Tl", "2a", 0, 0, 0], ["Tl", "4g", 0, 0.3334, 0], ["La", "4h", 0, 0.1667, 0.5], ["Ce", "2d", 0, 0.5, 0.5], ["S", "4i", 0.2393, 0, 0.7084], ["S", "8j", 0.2342, 0.3349, 0.7074]], "relaxed_in": "r²SCAN+rVV10", "starting_structure": "a calculated one from the Alexandria database"}, "ground_state": {"method": "r²SCAN+rVV10", "program": "our DFT code", "energy_above_hull_meV_per_atom": 6, "magnetic_order": "ferromagnetic", "kind_of_order_is_decided_in_this_method": false}, "notes_on_the_results": {"notes": ["Part of Tl 6p lies far down, among the s bands, which pull its lower mark down to −12.7 eV, and can pull its centre too, which comes out at −4.86 eV, so neither is given as a value.", "Part of La 5d lies far down, among the s bands, which pull its lower mark down to −12.4 eV, and can pull its centre too, which comes out at −4.37 eV, so neither is given as a value.", "Part of Ce 5d lies far down, among the s bands, which pull its lower mark down to −12.5 eV, and can pull its centre too, which comes out at −4.38 eV, so neither is given as a value.", "The remaining notes are on the crystal's structure and ground state.", "The magnetic order is undecided, since the states that were compared may fill their orbitals differently.", "Beside the open 4f shell of trivalent Ce, the gap in r²SCAN+rVV10 usually opens at the 4f levels, and one of this size was typically a third of HSE06's in our tests."]}, "run_times": {"this_property": ["Our DFT code, r²SCAN+rVV10 single point with density of states (12 atoms, 100 k-points, 648-point k-mesh for the density of states, spin-polarised): 2.4 min on 16 vCPUs (Intel Xeon)."]}}